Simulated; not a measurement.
{"formula": "Y2Ir2Al", "space_group": "C2/c", "property": "electric field gradients and quadrupole couplings", "method": {"name": "r²SCAN", "program": "dft", "known_error": "These runs use's own PAW data, which differ from the ground state's."}, "notes": ["The gradients are for atoms at rest. Vzz is the tensor's principal value of largest size. A coupling is the size of eQVzz/h, for the isotope's tabulated quadrupole moment Q (Stone, IAEA, INDC(NDS)-0833, 2021).", "Spin–orbit coupling is left out, which can move the gradients at and beside Ir. In our tests it moved some heavy elements' by next to nothing, and Bi's in Bi₂Se₃ by over half."], "caution": "Some of these results are doubtful; see the notes after them.", "values": {"sites": {"Y": {"Vzz_1e21_V_per_m2": 7.98, "asymmetry": 0.93}, "Ir": {"Vzz_1e21_V_per_m2": -36.6, "asymmetry": 0.73, "Vzz_axis": "towards a neighbouring Ir", "isotope": "191Ir", "quadrupole_coupling_size_MHz": 721, "highest_NQR_line_MHz": 391}, "Al": {"Vzz_1e21_V_per_m2": -3.07, "asymmetry": 0.41, "isotope": "27Al", "quadrupole_coupling_size_MHz": 10.9, "highest_NQR_line_MHz": 3.16}}}, "structure": {"cell": {"a": 10.043, "b": 5.472, "c": 7.62, "beta": 103.46}, "sites": [["Y", "8f", 0.1463, 0.1464, 0.1478], ["Ir", "8f", 0.1337, 0.3576, 0.5072], ["Al", "4e", 0, 0.6186, 0.25]], "relaxed_in": "r²SCAN", "starting_structure": "a calculated one from the Alexandria database"}, "ground_state": {"method": "r²SCAN", "program": "dft", "energy_above_hull_meV_per_atom": 8, "magnetic_order": "none"}, "notes_on_the_results": {"notes": ["By Löwdin's projections in the DFT code, Ir's d orbitals hold 8.17 electrons, and dxy + dx²−y² − (dxz + dyz)/2 − dz² is +0.14, with z along the axis of Vzz. These counts move charge from anions to cations, so they compare only between sites with like neighbours, and to about 0.03 electron. A positive imbalance makes Vzz more positive, but uneven p orbitals, which aren't counted, often outweigh it.", "The gradient at Ir is less sure than the known error says.", "At Y and Al, a coarser mesh of k-points may change the gradient by up to a quarter, or by 0.04 × 10²¹ V/m² where it is small.", "Where the asymmetry is near 1, Vzz's sign and axis say little.", "The remaining notes are on the crystal's structure and ground state.", "The crystal lies 8 meV per atom above another structure of this formula, one from OQMD in space group Immm."]}, "run_times": {"this_property": ["r²SCAN single point with electric field gradients (10 atoms, 1,920 k-points): 97 s on 16 vCPUs (Intel Xeon).", "r²SCAN single point with electric field gradients on a coarser k-mesh as a check (10 atoms, 1,008 k-points): 82 s on 4 vCPUs (Intel Xeon).", "r²SCAN single point (10 atoms, 450 k-points): 14 s on 16 vCPUs (AMD EPYC).", "Together these used 35 vCPU-minutes."]}}